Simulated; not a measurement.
{"formula": "BaI2", "space_group": "P-62m", "property": "piezoelectric response", "method": {"name": "r²SCAN+rVV10, from the Berry phases and stresses of strained cells, the Born charges and the vibrations at Γ, at 0 K, with the response to a field in r²SCAN", "program": "dft", "known_error": "In our tests of r²SCAN on three crystals like wurtzite, d₃₃ was 2 to 20% from the measured one, and a soft crystal's coefficients, or those whose electrons' and atoms' parts largely cancel, can be much further off."}, "notes": ["The coefficients are the independent ones of one domain, in Voigt's notation, with x along a and y in the plane of a and b. e is for a held strain, and d for a free crystal. Both change sign in the inverted crystal.", "The values leave out spin–orbit coupling.", "The remaining notes are on the crystal's structure and ground state.", "The gap of a halide in r²SCAN+rVV10 is typically 25 to 35% too narrow, by our tests.", "With spin–orbit coupling a gap in r²SCAN+rVV10 is usually too narrow, so it needn't be nearer the real one than the gap without."], "structure": {"cell": {"a": 9.151, "c": 5.142}, "sites": [["Ba", "1a", 0, 0, 0], ["Ba", "2d", "1/3", "2/3", 0.5], ["I", "3f", 0.4072, 0, 0], ["I", "3g", 0.7431, 0, 0.5]], "relaxed_in": "r²SCAN+rVV10", "starting_structure": "a calculated one from the Materials Project"}, "values": {"largest_longitudinal_e_C_per_m2": 0.43, "largest_longitudinal_d_pC_per_N": 22.0, "largest_shear_d_pC_per_N": 43.9, "size_of_hydrostatic_d_pC_per_N": 0.0, "largest_longitudinal_g_mV_m_per_N": 202, "largest_thickness_coupling_k2_percent": 4.7, "largest_shear_thickness_coupling_k2_percent": 17.3, "largest_clamped_film_e31f_C_per_m2": 0.66, "largest_harvesting_figure_GPa": 4.6, "e_C_per_m2": {"e11": -0.43}, "d_pC_per_N": {"d11": -22.0}, "elastic_constants_GPa": {"C11": 41.6, "C12": 22.1, "C13": 19.5, "C33": 33.8, "C44": 15.3}}, "ground_state": {"method": "r²SCAN+rVV10", "program": "dft", "energy_above_hull_meV_per_atom": 0, "magnetic_order": "none"}, "notes_on_the_results": {"notes": ["The longitudinal e is largest in size along a, at −0.43 C/m². Of that, +0.03 comes from the electrons with the atoms held, and −0.46 from the atoms' shifts.", "A plate's most nearly longitudinal thickness vibration has a coupling k² of up to 4.7%, with the plate's normal along a. Along it, the static permittivity with the cell held is 10.1, and the stiffness against stretching is 42 GPa. A shear thickness vibration's k² is up to 17.3%, with the normal along the lattice's [1 −1 0]. Its motion is along (x, y, z) = (0.50, 0.87, 0.00), with an e of 0.43 C/m² in size and a stiffness at zero field of 9.7 GPa. The static permittivity along that normal is 10.1.", "In a film that its substrate holds in the plane, the transverse coefficient e₃₁,f, which is the charge on its faces for a stretch in the plane, is up to 0.66 C/m² in size, with the film's normal along a. With that normal, e₃₁,f is +0.66 C/m² for a stretch along (x, y, z) = (0.00, 1.00, 0.00), against +0.20 for one across that. Of the +0.66, −0.04 comes from the electrons with the atoms held, and +0.70 from the atoms' shifts. The harvesting figure e₃₁,f²/ε is up to 4.6 GPa, with the normal along a, where the film's relative permittivity is 10.6.", "In size, the largest longitudinal d is 22.0 pC/N, along a. The largest voltage coefficient g of a plate with electrodes on its faces, which is d over the free crystal's permittivity, both along its normal, is 202 mV m/N, along a. The largest shear coefficient of any cut is 43.9 pC/N in size, with the field along the lattice's [1 −1 0], and the shear in a plane that contains the field. The crystal isn't polar, so an equal pressure on all sides gives no polarisation."]}, "run_times": {"this_property": ["r²SCAN+rVV10 finite-difference Γ-point phonons with their ground state (9 atoms, 45 k-points): 47 s on 16 vCPUs (AMD EPYC).", "r²SCAN DFPT permittivity and Born charges with their ground state (9 atoms, 45 k-points, further k-points of its own for the field's response): 16 s on 16 vCPUs (AMD EPYC).", "r²SCAN+rVV10 single point with Berry-phase polarisation, 5 runs (9 atoms, 45 k-points): 16 to 26 s each on 4 vCPUs (AMD EPYC), summing to 99 s.", "Together these used 23 vCPU-minutes."]}}